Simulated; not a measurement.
{"material": "amorphous Sn₅₃Si₂₇Ga₂₀ oxide", "nominal_atomic_percent": {"Ga": 6.9, "O": 65.52, "Si": 9.31, "Sn": 18.28}, "how_its_cells_were_made": "The learned potential PET-MAD-S 1.6 cooled 6 melts of about 100 atoms (starting temperature 3600 to 4100 K) at 79 to 90 K/ps, with its pressure corrected to DFT's, to 45% of their starting temperature, and then to 300 K in a few ps. VASP, in r²SCAN+rVV10 without spin, then relaxed each glass's atoms and volume at 0 K. Springs kept the hot anions from pairing. So fast a quench leaves more disorder than a real glass has, and the composition may really crystallise or unmix.", "cell": "Number 2 of 6. One cell's values scatter about the glass's.", "atoms_in_the_cell": {"Ga": 8, "O": 66, "Si": 9, "Sn": 18}, "structure": {"method": "A learned potential's quench, last relaxed in r²SCAN+rVV10 by our DFT code.", "cubic_cell_side_angstrom": 10.93, "positions_angstrom": {"Ga": [[9.05, 7.55, 8.59], [1.1, 3.71, 10.2], [0.34, 8.58, 2.86], [10.72, 6.7, 0.43], [4.41, 2.06, 3.53], [2.88, 4.4, 1.82], [1.98, 1.71, 1.23], [8.88, 10.54, 7.01]], "O": [[1.74, 4.3, 8.46], [7.3, 2.7, 9.26], [8.88, 3.87, 3.06], [8.87, 1.17, 10.89], [2.46, 10.75, 0.99], [7.62, 6.08, 1.67], [0.82, 2.22, 3.52], [10.81, 10.63, 9.99], [1.01, 10.29, 3.39], [3.86, 6.37, 4.27], [1.26, 8.28, 8.9], [4.91, 9.36, 9.54], [0.9, 5.65, 10.35], [5.14, 0.06, 7.05], [7.06, 1.27, 5.82], [3.91, 0.49, 4.36], [8.19, 3.69, 0.6], [4.55, 9.08, 5.24], [4.84, 1.32, 9.45], [1.37, 7.82, 4.26], [3.69, 6.6, 9.42], [5.54, 3.22, 7.21], [2.57, 10.86, 9.14], [2.0, 6.95, 6.72], [7.36, 9.6, 0.61], [9.86, 7.55, 5.59], [10.64, 6.54, 7.85], [9.76, 9.12, 7.83], [8.77, 1.02, 2.98], [9.33, 1.24, 7.59], [10.14, 5.37, 1.66], [6.61, 1.44, 0.64], [9.68, 2.19, 5.16], [3.14, 8.48, 0.31], [2.51, 4.24, 5.99], [5.44, 5.45, 6.35], [7.38, 9.52, 6.35], [0.22, 1.17, 1.19], [10.77, 2.49, 9.79], [7.24, 4.03, 5.2], [3.05, 2.19, 7.76], [0.6, 8.24, 1.03], [1.84, 5.03, 3.18], [4.75, 3.47, 4.59], [3.53, 5.75, 0.94], [0.7, 2.43, 6.81], [6.23, 1.5, 3.3], [3.46, 2.61, 2.09], [7.17, 10.87, 8.76], [9.19, 7.14, 10.43], [10.9, 5.1, 4.87], [1.27, 3.62, 1.18], [8.07, 6.32, 7.41], [9.45, 8.74, 2.91], [9.64, 10.32, 5.25], [9.41, 3.87, 7.17], [7.16, 7.15, 4.6], [5.3, 7.64, 7.23], [1.6, 9.89, 6.2], [5.36, 7.58, 0.69], [4.99, 10.49, 1.38], [3.39, 8.96, 2.85], [7.25, 8.06, 9.06], [6.91, 9.86, 3.75], [2.54, 2.3, 10.38], [6.46, 5.65, 9.99]], "Si": [[3.99, 7.01, 0.06], [7.77, 2.34, 10.73], [5.7, 3.94, 5.78], [10.46, 1.14, 10.64], [3.61, 9.65, 1.45], [10.02, 2.44, 6.78], [2.03, 3.28, 7.17], [8.56, 4.8, 1.7], [3.21, 1.38, 9.17]], "Sn": [[7.22, 0.01, 2.1], [10.54, 0.68, 3.9], [0.47, 8.4, 6.83], [0.1, 4.02, 3.09], [1.53, 9.65, 10.33], [2.06, 5.93, 4.95], [5.72, 10.78, 5.14], [6.01, 9.33, 7.93], [8.45, 8.66, 4.61], [7.85, 2.41, 4.27], [2.66, 9.6, 4.56], [9.59, 5.63, 6.31], [6.21, 6.1, 8.16], [5.89, 10.74, 10.48], [1.81, 6.35, 8.67], [7.21, 7.32, 0.12], [6.33, 1.61, 7.9], [5.31, 7.21, 5.2]]}}, "density": {"method": "The volume that VASP's r²SCAN+rVV10 gave after the learned potential's quench.", "known_error": "It was 4% from the measured density (root mean square) in 45 oxide glasses and dense films.", "g_per_cm3": 5.09}, "thermal_conductivity": {"method": "Calculated by the harmonic theory of Allen and Feldman, in r²SCAN+rVV10 without spin, by our plane-wave PAW DFT code. That relaxed the cell's atoms again at its volume, to 0.003 eV/Å, and found its force constants by perturbation theory, at 500 eV and Γ. They were interpolated to 4×4×4 wavevectors, with the long-ranged forces of the Born charges. A mode's diffusivity sums its couplings to the others by the heat flux, and we gave that sum's delta function a Gaussian's standard deviation of 1.2 meV, which is four spacings of the lower half of the modes. The modes have Bose–Einstein statistics, and the structure is frozen at every temperature. Anharmonicity, the long free paths of sound waves, any electrons' heat and a film's interfaces are left out.", "known_error": "It usually reads low, and it failed its check on films. For about 55 bulk oxide glasses at room temperature, it gave a median 0.8 of the measured value, and 0.65 to 1.1 for eight in ten. About a quarter of those were measured as diffusivities, which we multiplied by our own heat capacities. For 19 oxide and nitride films the median was 0.8 too, but that range was 0.5 to 1.6, and it predicted the changes between one laboratory's films no better than assuming none. In–Zn and In–Ga–Zn oxides read 0.45 to 0.75, and no oxide of Hf or Zr could be checked. Other temperatures are nearly unchecked, and the cold values can be much lower still, as Si₃N₄'s was at 100 K.", "at_300_k_w_per_m_k": 0.643, "along_x_y_and_z_at_300_k_w_per_m_k": [0.611, 0.693, 0.624], "by_temperature_w_per_m_k": {"100 K": 0.358, "150 K": 0.472, "200 K": 0.55, "250 K": 0.604, "300 K": 0.643, "400 K": 0.692, "500 K": 0.72, "600 K": 0.737}}, "dielectric_response": {"method": "Perturbation theory in r²SCAN+rVV10 by our DFT code, on a shifted 2×2×2 mesh, with the ions' part from the harmonic modes at Γ. One soft mode can dominate that part in a cell.", "known_error": "These weren't themselves checked against measurements. In 356 oxide cells both constants were a median 2% above those of a method in VASP, whose static constant erred by about 25% against measured oxides. That one was 1.6 to 1.8 times too high for five of nine films with much La or Zr, and only 0.4 to 0.6 of the four highest measured constants, those of Nb₂O₅, SrTa₂O₆, LaLuO₃ and a bismuth borate.", "electronic_dielectric_constant": 3.45, "static_dielectric_constant": 11.1, "mean_born_charges_e": {"Ga": 2.95, "O": -1.9, "Si": 3.42, "Sn": 3.93}}, "run_times": ["r²SCAN+rVV10 relaxation, perturbation theory with a field and Allen–Feldman sums in our DFT code (101 atoms): 653 s on 16 vCPUs (AMD EPYC)."]}